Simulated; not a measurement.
{"property": "energy of a planar fault", "host": "RhAl", "host_structure": "B2", "fault": "antiphase boundary on (1 1 2), with a shift of 1/2[1 1 -1]", "series": ["The antiphase boundary on (1 1 2), with a shift of 1/2[1 1 -1] in B2 crystals", "Planar faults in B2 RhAl"], "definition": "The energy is the excess over the perfect crystal, for each unit of the fault's area.", "method": "r²SCAN, with plane waves and PAW, in a periodic cell with no vacuum. The learned potential PET-MAD relaxed 4 shaken starts. None of those settled as this fault. r²SCAN relaxed the ideal structure, with the atoms and the cell's third vector free. No atom was added or removed. ", "known_errors": "This method missed its check against measurements. On 15 faults in eight ordered metals the median error was 41% (57 mJ/m²), 13 were too high, seven of them twofold or more, and only 52 of 75 pairs were in the right order. Cells half as long again moved 14 faults' energies by 1.2 mJ/m² (0.5%) on average, and at most by 9 (2.5%). A search with about three times the starts changed none of 19 boundaries drawn at random. A metal's expansion is an estimate, corrected by the finer mesh's stress and a guessed stiffness, and can differ by 0.05 Å from its relaxed structure's.", "fault_energy_mJ_per_m2": null, "no_result": "It isn't stable in r²SCAN in this cell: it slid to another structure, or to the perfect crystal.", "starts_on_the_coarser_mesh_r2SCAN": [{"start": "the ideal structure", "atoms": 40, "energy_mJ_per_m2": 0.0, "sideways_move_from_the_ideal_ang": 2.57, "ended": "as another structure"}], "perfect_crystal_r2SCAN": {"space_group": "Pm-3m (221)", "unstrained_cell_to_which_the_indices_refer": {"a_ang": 2.979, "b_ang": 2.979, "c_ang": 2.979, "alpha": 90.0, "beta": 90.0, "gamma": 90.0}, "bulk_modulus_at_fixed_shape_and_sites_GPa": 213, "atoms": [{"element": "Rh", "neighbours_ang": "8 Al at 2.580, 6 Rh at 2.979", "bader_charge_e": -2.14}, {"element": "Al", "neighbours_ang": "8 Rh at 2.580, 6 Al at 2.979", "bader_charge_e": 2.15}]}, "run_times": ["r²SCAN relaxation of the perfect crystal, in the DFT code (2 atoms): 13 s on 8 vCPUs (AMD EPYC).", "a search of a boundary's structures on the learned potential PET-MAD (40 atoms): 47 s on 16 vCPUs (AMD EPYC).", "r²SCAN relaxation of a fault, with single points of it and of the perfect crystal, in the DFT code (40 atoms): 542 s on 16 vCPUs (AMD EPYC)."]}